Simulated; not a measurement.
{"series": "Ions by the loss of X from Si(OMe)X, in the gas", "what_changes": "the ligand X", "about": "These values are gathered from the members' own records, and the series may have further members that aren't given here. A pair of members is compared in the methods that have both. The methods disagree on it if two put it in opposite orders, each by more than any stated margin, and it's otherwise too close to tell if one is within that margin. Signs are counted likewise. A percentage is null where the mean size is within the margin. Agreement between methods doesn't show that they're right.", "quantities": [{"quantity": "the threshold at 0 K of dissociative attachment, with the electron on what is lost, in eV", "methods_and_checks": ["A threshold is the least energy that an electron has to bring for the parts at rest, with no barrier or resonance calculated, and a negative one means that the step gives out energy. Single points in PySCF, in a triple-zeta basis with diffuse functions (quadruple zeta for CCSD(T)), on ωB97X-D3(BJ) structures, with a shared spin–orbit shift and, unless the value is vertical, zero-point energy. A member may never have been made. Each ion has the lowest form that any start reached. Other isomers weren't searched for, and may lie lower. Thresholds of attachment aren't checked against measurements."], "members": [{"member": "e⁻ + SiH(OMe) → Si(OMe) + H⁻ (X = H)", "ωB97M-V": 2.46, "PBE0-D3(BJ)": 2.43, "r²SCAN-D4": 2.35, "B2GP-PLYP-D3(BJ)": 2.57, "CCSD(T)": 2.46}, {"member": "e⁻ + SiMe(OMe) → Si(OMe) + CH3⁻ (X = Me)", "ωB97M-V": 3.18, "PBE0-D3(BJ)": 3.14, "r²SCAN-D4": 3.05, "B2GP-PLYP-D3(BJ)": 3.11, "CCSD(T)": 3.09}, {"member": "e⁻ + SiEt(OMe) → Si(OMe) + C2H5⁻ (X = Et)", "ωB97M-V": 3.25, "PBE0-D3(BJ)": 3.22, "r²SCAN-D4": 3.13, "B2GP-PLYP-D3(BJ)": 3.21, "CCSD(T)": 3.19}, {"member": "e⁻ + Si(nPr)(OMe) → Si(OMe) + nPr⁻ (X = nPr, propyl)", "ωB97M-V": 3.1, "PBE0-D3(BJ)": 3.04, "r²SCAN-D4": 2.92, "B2GP-PLYP-D3(BJ)": 3.03, "CCSD(T)": 3.01}, {"member": "e⁻ + SiPh(OMe) → Si(OMe) + Ph⁻ (X = Ph)", "ωB97M-V": 2.63, "PBE0-D3(BJ)": 2.66, "r²SCAN-D4": 2.58, "B2GP-PLYP-D3(BJ)": 2.66, "CCSD(T)": 2.61}, {"member": "e⁻ + SiF(OMe) → Si(OMe) + F⁻ (X = F)", "ωB97M-V": 3.25, "PBE0-D3(BJ)": 3.08, "r²SCAN-D4": 3.13, "B2GP-PLYP-D3(BJ)": 3.1, "CCSD(T)": 3.18}, {"member": "e⁻ + SiCl(OMe) → Si(OMe) + Cl⁻ (X = Cl)", "ωB97M-V": 1.17, "PBE0-D3(BJ)": 1.08, "r²SCAN-D4": 1.06, "B2GP-PLYP-D3(BJ)": 1.08, "CCSD(T)": 1.09}, {"member": "e⁻ + SiBr(OMe) → Si(OMe) + Br⁻ (X = Br)", "ωB97M-V": 0.74, "PBE0-D3(BJ)": 0.68, "r²SCAN-D4": 0.65, "B2GP-PLYP-D3(BJ)": 0.68, "CCSD(T)": 0.64}, {"member": "e⁻ + SiI(OMe) → Si(OMe) + I⁻ (X = I)", "ωB97M-V": 0.23, "PBE0-D3(BJ)": 0.22, "r²SCAN-D4": 0.16, "B2GP-PLYP-D3(BJ)": 0.23, "CCSD(T)": 0.14}, {"member": "e⁻ + Si(NH2)(OMe) → Si(OMe) + NH2⁻ (X = NH2, amido)", "ωB97M-V": 3.85, "PBE0-D3(BJ)": 3.78, "r²SCAN-D4": 3.73, "B2GP-PLYP-D3(BJ)": 3.75, "CCSD(T)": 3.72}, {"member": "e⁻ + Si(NMe2)(OMe) → Si(OMe) + NMe2⁻ (X = NMe2, dimethylamido)", "ωB97M-V": 3.53, "PBE0-D3(BJ)": 3.41, "r²SCAN-D4": 3.33, "B2GP-PLYP-D3(BJ)": 3.49, "CCSD(T)": 3.5}, {"member": "e⁻ + Si(OMe)2 → Si(OMe) + OCH3⁻ (X = OMe, methoxo)", "ωB97M-V": 3.34, "PBE0-D3(BJ)": 3.16, "r²SCAN-D4": 3.14, "B2GP-PLYP-D3(BJ)": 3.27, "CCSD(T)": 3.29}, {"member": "e⁻ + Si(OMe)(OEt) → Si(OMe) + OEt⁻ (X = OEt, ethoxo)", "ωB97M-V": 3.23, "PBE0-D3(BJ)": 3.04, "r²SCAN-D4": 3.0, "B2GP-PLYP-D3(BJ)": 3.14, "CCSD(T)": 3.16}], "agreement": {"margin": 0.05, "all methods": {"on_each_member's_sign": {"agree": 13, "disagree": 0}, "on_each_pair's_order": {"agree": 68, "disagree": 3, "too_close_to_tell": 7}}, "PBE0-D3(BJ) against ωB97M-V": {"on_each_member's_sign": {"agree": 13, "disagree": 0}, "on_each_pair's_order": {"agree": 69, "disagree": 2, "too_close_to_tell": 7}, "mean_difference": -0.0785, "mean_absolute_difference_as_percent_of_the_mean_size": 3.2, "mean_absolute_difference_in_changes_between_members_as_percent_of_their_mean_size": 6.5}, "r²SCAN-D4 against ωB97M-V": {"on_each_member's_sign": {"agree": 13, "disagree": 0}, "on_each_pair's_order": {"agree": 72, "disagree": 0, "too_close_to_tell": 6}, "mean_difference": -0.133, "mean_absolute_difference_as_percent_of_the_mean_size": 5.1, "mean_absolute_difference_in_changes_between_members_as_percent_of_their_mean_size": 5.0}, "B2GP-PLYP-D3(BJ) against ωB97M-V": {"on_each_member's_sign": {"agree": 13, "disagree": 0}, "on_each_pair's_order": {"agree": 73, "disagree": 0, "too_close_to_tell": 5}, "mean_difference": -0.0492, "mean_absolute_difference_as_percent_of_the_mean_size": 2.7, "mean_absolute_difference_in_changes_between_members_as_percent_of_their_mean_size": 5.8}, "CCSD(T) against ωB97M-V": {"on_each_member's_sign": {"agree": 13, "disagree": 0}, "on_each_pair's_order": {"agree": 74, "disagree": 0, "too_close_to_tell": 4}, "mean_difference": -0.0677, "mean_absolute_difference_as_percent_of_the_mean_size": 2.6, "mean_absolute_difference_in_changes_between_members_as_percent_of_their_mean_size": 3.3}}}, {"quantity": "the threshold at 0 K of dissociative ionisation, in eV", "methods_and_checks": ["A threshold is the least energy that an electron has to bring for the parts at rest, with no barrier or resonance calculated, and a negative one means that the step gives out energy. Single points in PySCF, in a triple-zeta basis with diffuse functions (quadruple zeta for CCSD(T)), on ωB97X-D3(BJ) structures, with a shared spin–orbit shift and, unless the value is vertical, zero-point energy. A member may never have been made. Each ion has the lowest form that any start reached. Other isomers weren't searched for, and may lie lower. The check that follows covers only the members that are marked as within it. On 16 measured thresholds of dissociative ionisation (of halomethanes, three hydrides and three carbonyls), ωB97M-V is off by a mean of 0.25 eV (2.1%), which passes the limit of 3% that was set beforehand, as do its trends."], "members": [{"member": "e⁻ + SiH(OMe) → Si(OMe)⁺ + H + 2 e⁻ (X = H)", "ωB97M-V": 9.25, "PBE0-D3(BJ)": 9.37, "r²SCAN-D4": 9.41, "B2GP-PLYP-D3(BJ)": 9.23, "CCSD(T)": 9.39}, {"member": "e⁻ + SiMe(OMe) → Si(OMe)⁺ + CH3 + 2 e⁻ (X = Me)", "ωB97M-V": 9.25, "PBE0-D3(BJ)": 9.42, "r²SCAN-D4": 9.29, "B2GP-PLYP-D3(BJ)": 9.21, "CCSD(T)": 9.35}, {"member": "e⁻ + SiEt(OMe) → Si(OMe)⁺ + C2H5 + 2 e⁻ (X = Et)", "ωB97M-V": 9.03, "PBE0-D3(BJ)": 9.19, "r²SCAN-D4": 9.07, "B2GP-PLYP-D3(BJ)": 9.02, "CCSD(T)": 9.17}, {"member": "e⁻ + Si(nPr)(OMe) → Si(OMe)⁺ + nPr + 2 e⁻ (X = nPr, propyl)", "ωB97M-V": 9.06, "PBE0-D3(BJ)": 9.21, "r²SCAN-D4": 9.09, "B2GP-PLYP-D3(BJ)": 9.05, "CCSD(T)": 9.2}, {"member": "e⁻ + SiPh(OMe) → Si(OMe)⁺ + Ph + 2 e⁻ (X = Ph)", "ωB97M-V": 9.78, "PBE0-D3(BJ)": 9.93, "r²SCAN-D4": 9.8, "B2GP-PLYP-D3(BJ)": 9.87, "CCSD(T)": 9.93}, {"member": "e⁻ + SiF(OMe) → Si(OMe)⁺ + F + 2 e⁻ (X = F)", "ωB97M-V": 12.61, "PBE0-D3(BJ)": 12.65, "r²SCAN-D4": 12.79, "B2GP-PLYP-D3(BJ)": 12.61, "CCSD(T)": 12.73}, {"member": "e⁻ + SiCl(OMe) → Si(OMe)⁺ + Cl + 2 e⁻ (X = Cl)", "ωB97M-V": 10.78, "PBE0-D3(BJ)": 10.95, "r²SCAN-D4": 11.0, "B2GP-PLYP-D3(BJ)": 10.74, "CCSD(T)": 10.82}, {"member": "e⁻ + SiBr(OMe) → Si(OMe)⁺ + Br + 2 e⁻ (X = Br)", "ωB97M-V": 10.0, "PBE0-D3(BJ)": 10.29, "r²SCAN-D4": 10.35, "B2GP-PLYP-D3(BJ)": 10.06, "CCSD(T)": 10.11}, {"member": "e⁻ + SiI(OMe) → Si(OMe)⁺ + I + 2 e⁻ (X = I)", "ωB97M-V": 9.18, "PBE0-D3(BJ)": 9.54, "r²SCAN-D4": 9.54, "B2GP-PLYP-D3(BJ)": 9.29, "CCSD(T)": 9.29}, {"member": "e⁻ + Si(NH2)(OMe) → Si(OMe)⁺ + NH2 + 2 e⁻ (X = NH2, amido)", "ωB97M-V": 10.54, "PBE0-D3(BJ)": 10.67, "r²SCAN-D4": 10.63, "B2GP-PLYP-D3(BJ)": 10.54, "CCSD(T)": 10.65}, {"member": "e⁻ + Si(NMe2)(OMe) → Si(OMe)⁺ + NMe2 + 2 e⁻ (X = NMe2, dimethylamido)", "ωB97M-V": 10.03, "PBE0-D3(BJ)": 10.16, "r²SCAN-D4": 10.1, "B2GP-PLYP-D3(BJ)": 10.1, "CCSD(T)": 10.22}, {"member": "e⁻ + Si(OMe)2 → Si(OMe)⁺ + OCH3 + 2 e⁻ (X = OMe, methoxo)", "ωB97M-V": 10.83, "PBE0-D3(BJ)": 10.89, "r²SCAN-D4": 10.9, "B2GP-PLYP-D3(BJ)": 10.92, "CCSD(T)": 11.04}, {"member": "e⁻ + Si(OMe)(OEt) → Si(OMe)⁺ + OEt + 2 e⁻ (X = OEt, ethoxo)", "note": "OEt keeps 1 imaginary mode, of up to 64i cm⁻¹, which pushing the atoms that way didn't remove.", "ωB97M-V": 10.8, "PBE0-D3(BJ)": 10.85, "r²SCAN-D4": 10.87, "B2GP-PLYP-D3(BJ)": 10.9, "CCSD(T)": 11.02}], "agreement": {"margin": 0.05, "all methods": {"on_each_member's_sign": {"agree": 13, "disagree": 0}, "on_each_pair's_order": {"agree": 70, "disagree": 5, "too_close_to_tell": 3}}, "PBE0-D3(BJ) against ωB97M-V": {"on_each_member's_sign": {"agree": 13, "disagree": 0}, "on_each_pair's_order": {"agree": 70, "disagree": 2, "too_close_to_tell": 6}, "mean_difference": 0.152, "mean_absolute_difference_as_percent_of_the_mean_size": 1.5, "mean_absolute_difference_in_changes_between_members_as_percent_of_their_mean_size": 8.6}, "r²SCAN-D4 against ωB97M-V": {"on_each_member's_sign": {"agree": 13, "disagree": 0}, "on_each_pair's_order": {"agree": 70, "disagree": 2, "too_close_to_tell": 6}, "mean_difference": 0.131, "mean_absolute_difference_as_percent_of_the_mean_size": 1.3, "mean_absolute_difference_in_changes_between_members_as_percent_of_their_mean_size": 11.3}, "B2GP-PLYP-D3(BJ) against ωB97M-V": {"on_each_member's_sign": {"agree": 13, "disagree": 0}, "on_each_pair's_order": {"agree": 70, "disagree": 2, "too_close_to_tell": 6}, "mean_difference": 0.0308, "mean_absolute_difference_as_percent_of_the_mean_size": 0.5, "mean_absolute_difference_in_changes_between_members_as_percent_of_their_mean_size": 5.8}, "CCSD(T) against ωB97M-V": {"on_each_member's_sign": {"agree": 13, "disagree": 0}, "on_each_pair's_order": {"agree": 72, "disagree": 0, "too_close_to_tell": 6}, "mean_difference": 0.137, "mean_absolute_difference_as_percent_of_the_mean_size": 1.4, "mean_absolute_difference_in_changes_between_members_as_percent_of_their_mean_size": 4.9}}}, {"quantity": "the threshold at 0 K of dissociative attachment, with the electron on what remains, in eV", "methods_and_checks": ["A threshold is the least energy that an electron has to bring for the parts at rest, with no barrier or resonance calculated, and a negative one means that the step gives out energy. Single points in PySCF, in a triple-zeta basis with diffuse functions (quadruple zeta for CCSD(T)), on ωB97X-D3(BJ) structures, with a shared spin–orbit shift and, unless the value is vertical, zero-point energy. A member may never have been made. Each ion has the lowest form that any start reached. Other isomers weren't searched for, and may lie lower. Thresholds of attachment aren't checked against measurements."], "members": [{"member": "e⁻ + SiH(OMe) → Si(OMe)⁻ + H (X = H)", "ωB97M-V": 2.86, "PBE0-D3(BJ)": 2.45, "r²SCAN-D4": 2.4, "B2GP-PLYP-D3(BJ)": 2.69, "CCSD(T)": 2.72}, {"member": "e⁻ + SiMe(OMe) → Si(OMe)⁻ + CH3 (X = Me)", "ωB97M-V": 2.87, "PBE0-D3(BJ)": 2.5, "r²SCAN-D4": 2.28, "B2GP-PLYP-D3(BJ)": 2.68, "CCSD(T)": 2.68}, {"member": "e⁻ + SiEt(OMe) → Si(OMe)⁻ + C2H5 (X = Et)", "ωB97M-V": 2.65, "PBE0-D3(BJ)": 2.27, "r²SCAN-D4": 2.05, "B2GP-PLYP-D3(BJ)": 2.48, "CCSD(T)": 2.5}, {"member": "e⁻ + Si(nPr)(OMe) → Si(OMe)⁻ + nPr (X = nPr, propyl)", "ωB97M-V": 2.67, "PBE0-D3(BJ)": 2.29, "r²SCAN-D4": 2.07, "B2GP-PLYP-D3(BJ)": 2.51, "CCSD(T)": 2.53}, {"member": "e⁻ + SiPh(OMe) → Si(OMe)⁻ + Ph (X = Ph)", "ωB97M-V": 3.39, "PBE0-D3(BJ)": 3.01, "r²SCAN-D4": 2.79, "B2GP-PLYP-D3(BJ)": 3.33, "CCSD(T)": 3.26}, {"member": "e⁻ + SiF(OMe) → Si(OMe)⁻ + F (X = F)", "ωB97M-V": 6.22, "PBE0-D3(BJ)": 5.73, "r²SCAN-D4": 5.78, "B2GP-PLYP-D3(BJ)": 6.07, "CCSD(T)": 6.06}, {"member": "e⁻ + SiCl(OMe) → Si(OMe)⁻ + Cl (X = Cl)", "ωB97M-V": 4.39, "PBE0-D3(BJ)": 4.03, "r²SCAN-D4": 3.99, "B2GP-PLYP-D3(BJ)": 4.2, "CCSD(T)": 4.16}, {"member": "e⁻ + SiBr(OMe) → Si(OMe)⁻ + Br (X = Br)", "ωB97M-V": 3.61, "PBE0-D3(BJ)": 3.37, "r²SCAN-D4": 3.34, "B2GP-PLYP-D3(BJ)": 3.53, "CCSD(T)": 3.44}, {"member": "e⁻ + SiI(OMe) → Si(OMe)⁻ + I (X = I)", "ωB97M-V": 2.79, "PBE0-D3(BJ)": 2.62, "r²SCAN-D4": 2.53, "B2GP-PLYP-D3(BJ)": 2.76, "CCSD(T)": 2.62}, {"member": "e⁻ + Si(NH2)(OMe) → Si(OMe)⁻ + NH2 (X = NH2, amido)", "ωB97M-V": 4.16, "PBE0-D3(BJ)": 3.75, "r²SCAN-D4": 3.62, "B2GP-PLYP-D3(BJ)": 4.01, "CCSD(T)": 3.98}, {"member": "e⁻ + Si(NMe2)(OMe) → Si(OMe)⁻ + NMe2 (X = NMe2, dimethylamido)", "ωB97M-V": 3.64, "PBE0-D3(BJ)": 3.24, "r²SCAN-D4": 3.09, "B2GP-PLYP-D3(BJ)": 3.57, "CCSD(T)": 3.55}, {"member": "e⁻ + Si(OMe)2 → Si(OMe)⁻ + OCH3 (X = OMe, methoxo)", "ωB97M-V": 4.44, "PBE0-D3(BJ)": 3.97, "r²SCAN-D4": 3.89, "B2GP-PLYP-D3(BJ)": 4.39, "CCSD(T)": 4.37}, {"member": "e⁻ + Si(OMe)(OEt) → Si(OMe)⁻ + OEt (X = OEt, ethoxo)", "note": "OEt keeps 1 imaginary mode, of up to 64i cm⁻¹, which pushing the atoms that way didn't remove.", "ωB97M-V": 4.41, "PBE0-D3(BJ)": 3.93, "r²SCAN-D4": 3.85, "B2GP-PLYP-D3(BJ)": 4.36, "CCSD(T)": 4.35}], "agreement": {"margin": 0.05, "all methods": {"on_each_member's_sign": {"agree": 13, "disagree": 0}, "on_each_pair's_order": {"agree": 70, "disagree": 5, "too_close_to_tell": 3}}, "PBE0-D3(BJ) against ωB97M-V": {"on_each_member's_sign": {"agree": 13, "disagree": 0}, "on_each_pair's_order": {"agree": 70, "disagree": 2, "too_close_to_tell": 6}, "mean_difference": -0.38, "mean_absolute_difference_as_percent_of_the_mean_size": 10.3, "mean_absolute_difference_in_changes_between_members_as_percent_of_their_mean_size": 8.5}, "r²SCAN-D4 against ωB97M-V": {"on_each_member's_sign": {"agree": 13, "disagree": 0}, "on_each_pair's_order": {"agree": 70, "disagree": 2, "too_close_to_tell": 6}, "mean_difference": -0.494, "mean_absolute_difference_as_percent_of_the_mean_size": 13.3, "mean_absolute_difference_in_changes_between_members_as_percent_of_their_mean_size": 11.7}, "B2GP-PLYP-D3(BJ) against ωB97M-V": {"on_each_member's_sign": {"agree": 13, "disagree": 0}, "on_each_pair's_order": {"agree": 70, "disagree": 2, "too_close_to_tell": 6}, "mean_difference": -0.117, "mean_absolute_difference_as_percent_of_the_mean_size": 3.2, "mean_absolute_difference_in_changes_between_members_as_percent_of_their_mean_size": 6.2}, "CCSD(T) against ωB97M-V": {"on_each_member's_sign": {"agree": 13, "disagree": 0}, "on_each_pair's_order": {"agree": 72, "disagree": 0, "too_close_to_tell": 6}, "mean_difference": -0.145, "mean_absolute_difference_as_percent_of_the_mean_size": 3.9, "mean_absolute_difference_in_changes_between_members_as_percent_of_their_mean_size": 4.9}}}]}